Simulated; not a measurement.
{"formula": "Ra3OsO6", "space_group": "I4/m", "property": "band gap", "method": {"name": "HSE06, without phonons or spin–orbit coupling", "program": "dft", "known_error": "In our one test on a magnet of a 4d or 5d metal HSE06's gap was about 2 eV wider than the measured one, and in 44 magnetic insulators of 3d metals it missed by 0.7 eV on average."}, "notes": ["Whether the gap is direct is judged in the zone of the magnetic cell, which is twice as large as the crystal's primitive cell and folds its bands.", "HSE06 with spin–orbit coupling isn't set up here for magnets.", "Spin–orbit coupling, which is left out, may change this gap.", "The remaining notes are on the crystal's structure and ground state.", "Nearly all the compounds of Ra from which the hull is built are copies of like elements' compounds, so a missing competing phase is likelier than usual.", "Without a U, r²SCAN can turn an insulating oxide or halide with moments into a metal.", "The magnetic orders were compared without spin–orbit coupling, which is strong on Os, and can change which is lowest.", "r²SCAN can give a metal moments that are too large, or that the real one lacks, and can choose the wrong order."], "caution": "Some of these results are doubtful; see the notes after them.", "structure": {"cell": {"a": 6.221, "c": 9.203}, "sites": [["Ra", "2a", 0, 0, 0], ["Ra", "4d", 0, 0.5, 0.25], ["Os", "2b", 0, 0, 0.5], ["O", "4e", 0, 0, 0.2844], ["O", "8h", 0.2277, 0.3596, 0]], "relaxed_in": "r²SCAN", "starting_structure": "a guess, made by putting other elements into another crystal's structure, with its cell estimated from like compounds, by learned potentials and a fit to DFT's volumes"}, "values": {"band_gap_eV": 1.01, "gap_type": "indirect", "least_direct_gap_eV": 1.04, "band_gap_with_spin_orbit_eV": null}, "ground_state": {"method": "r²SCAN", "program": "dft", "energy_above_hull_meV_per_atom": 19, "band_gap_eV": 0.0, "band_gap_with_spin_orbit_eV": 0.0, "magnetic_order": "antiferromagnetic"}, "notes_on_the_results": {"notes": ["HSE06 can hold up moments and open a false gap in a compound of a 4d or 5d metal that is really a metal, as many ruthenates and molybdates are.", "The structure was relaxed as a metal's, since r²SCAN leaves it no gap.", "The remaining notes are on the crystal's structure and ground state.", "The Os ions lie on a symmetry axis and, by a rough count from the net moment, may have their d level partly filled. Uniform strains that split it led to no clearly lower state, but no run started from a Jahn–Teller distortion that alternates from ion to ion. So r²SCAN could have missed a gap that needs such a distortion, or an order of the orbitals or charges.", "Spin–orbit coupling takes the ground state's density of states at the Fermi level from 0.24 to 0.09 per eV per atom."]}, "run_times": {"this_property": ["HSE06 single point with band energies (20 atoms, 18 k-points, bands at 2 k-points, spin-polarised): 40 s on 32 vCPUs (Intel Xeon)."]}}